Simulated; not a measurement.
{"defect": "a dangling bond on C, backed by three Si", "passivant": "H", "place": "0.9 Å into the 4H-SiC from interface 2, the C face, (000-1), of 4H-SiC under SiO₂", "stack": "SiO₂ on the polar faces of 4H-SiC (model 3)", "series": ["one dangling bond's passivants (at H187, a dangling bond on C, backed by three Si) in a stack of SiO₂ on the polar faces of 4H-SiC (model 3), by the passivant", "H on the dangling bonds in a stack of SiO₂ on the polar faces of 4H-SiC (model 3)"], "model": "The clean cell has 280 atoms and is 11.1 × 11.1 Å in the plane. It repeats 15 Å of 4H-SiC and 12 Å of amorphous SiO₂, with no vacuum. In the plane the 4H-SiC has r²SCAN's lattice constant (a = 3.078 Å). The film is one small, fully bonded network of about 2.2 g/cm³, which stands in for the glass. Interface 1 has 11 Si–O bonds to the film, with one C adatom on a hollow between three Si (the H3 site). Interface 2 has six C–Si and three C–O bonds to the film. The cell is one of 48 networks that were annealed by switching bonds under a model of springs, with eight H atoms on chosen sorts of site. The learned potential PET-MAD relaxed the lowest, and r²SCAN chose among eight for a low energy, a clean gap, a small field in the channel and a usual density. The cell was aged until 47 anneals and pushes with PET-MAD proposed nothing that r²SCAN put 0.01 eV lower. r²SCAN then relaxed its atoms and its period. A real interface has many local structures, and this is only one.", "method": "Plane-wave PAW DFT in our DFT code, with waves that fade out about a cutoff of 510 eV and end at 561, the one k-point (¼, ¼, ¼) and 0.01 eV of Gaussian smearing. The meta-GGA r²SCAN and the screened hybrid HSE06 each relaxed all the atoms, at a fixed lattice. The learned potential PET-MAD, which knows no charge, relaxed 11 starts of the bare defect and 13 with the passivant, and proposed their forms. Rough neutral single points, and then the relaxed states' orbitals, suggested which charges could be stable with the Fermi level between about -1.6 and 4.7 eV on HSE06's scale below. No charge past ±4 was tried, nor past ±2 in a cell that differs from the clean one only by an O atom or an added H. r²SCAN relaxed the likeliest forms, and any that were built by rule, with the charge +1, 0 or −1 when bare and +2 or 0 with the passivant. In each charge that the passivated one held, it also relaxed any new form among the lowest two that another learned potential found from those forms and 32 or more distortions. HSE06 relaxed the lowest of them, and further starts. Each charge's lowest state was then solved again with a free spin and a search for lower electronic states. A charge counts only if it stays at the defect, and its periodic images are removed by this study's own solution of Komsa and Pasquarello's model for layered dielectrics. The single points are only of the charges that HSE06 holds. So small a cell can't show a shallow level. A layer's band edges are calculated apart, in the same functional on a k-mesh, and lined up by the potential at its inner atoms. They are the bulk material's, and lack a thin layer's confinement, though a monolayer's are those of the lone sheet. A crystal's have r²SCAN's shift from spin–orbit coupling, which nothing else has, and a glass's lie in the tails of its bands. No energy has vibrations or temperature.", "known_errors": "Against 10 measured activation energies of H₂'s reaction with dangling bonds and of the H's loss, with zero-point terms, HSE06 was 0.35 eV off on average (16% of their size). That missed our marks, but beat predicting no change between like cases. The others' mean misses were: HISS 0.36 eV (17%), r²SCAN 0.39 eV (18%). At the Si and Ge of a channel, its barriers counted from H₂ in the gas were on average 0.33 eV too low (21%), and its energies to free an H atom 0.48 eV too high (18%). Some of the measured barriers count from H₂ dissolved in the oxide, which could move that first error by 0.1 eV (6%) either way. Those are all in Si, SiGe, SiC or SiO₂, and no other material's, passivant's or step's energy was checked. r²SCAN's anharmonic X–H stretches were on average 2.6% from 12 measured ones, some of them on free surfaces. That failed our check, as it did no better between like cases than predicting no change. Against 10 measured levels of dangling bonds at Si and SiC under SiO₂, HSE06 was 0.58 eV off on average (28% of the gap). That failed our check, as it did no better between like cases than predicting no change. On Si its +1/0 levels were on average 0.31 eV too low (28%), and its 0/−1 levels 0.13 eV too high (12%). On SiC those of a C adatom over a second-layer C, which may not be the measured centre, were 2.01 eV too high (62%). On the hollow site, which was tried afterwards, its +1/0 level was 0.43 eV too low (13%), and its 0/−1 level 0.92 eV too high (28%). Against 46 measured levels of main-group defects in bulk crystals, placed in the middle of such stacks' channels, HSE06 gave a value for 43, and was 0.13 eV off on average (7% of the gap). That missed our marks, but beat predicting no change between like cases. Against 24 measured levels of transition metals placed likewise, HSE06 was 0.18 eV off on average (13% of the gap). That passed our check. Against 9 measured levels in insulators, which are less surely assigned, HSE06 gave a value for 7, and was 0.54 eV off on average (8% of the insulator's calculated gap), mostly too low. That missed our marks, but beat predicting no change between like cases. Against 36 measured valence offsets at insulators, HSE06 was 0.73 eV off on average (36% of their size), mostly too low. That missed our marks, but beat predicting no change between like cases. HSE06's isotropic hyperfine couplings were a median of 22% from 9 measured ones. That missed our marks, but beat predicting no change between like cases. This stack's HSE06 barrier for holes from 4H-SiC into amorphous SiO₂, at its (0001) face, is 0.30 eV (11%) under the median of 4 laboratories' measurements, which span 1.1 eV. This stack's HSE06 barrier for electrons from the valence edge of 4H-SiC into amorphous SiO₂, at its (0001) face, is 1.05 eV (18%) under one laboratory's measurement. A 4×4 k-mesh moved r²SCAN's formation energies of seven defects by up to 0.03 eV (about 1%) in a stack on Si that is 12 Å wide, and a Si vacancy's by 0.18 eV (about 5%) in one of 11 Å. The search for forms had one round unless the method says two, and it can miss a lower one, above all in a glass. After one round, a harder search put some charge over 0.1 eV lower in r²SCAN in 18 of 70 random defects, by 0.55 eV on average (19% of those formation energies) and up to 1.3. After two, a third round did so in 8 of 50 others, by 0.47 eV on average (23% of those formation energies) and up to 1.0. A state with fewer than two unpaired electrons had our DFT code's light search for lower electronic states, and its standard one lowered none of 180 such states. In 139 defects, VASP's r²SCAN levels on the same structures differed by 0.02 eV on average (0.8% of the first layer's HSE06 gap). In 73 cases drawn at random, a wider search from another seed found a passivated form over 0.1 eV lower in r²SCAN for 21, by up to 3.44 eV (74% of its binding energy). In 69 cases, VASP's r²SCAN binding energy on the same structures differed by 0.03 eV on average (0.5%).", "notes": ["The passivated site is the clean stack's own, which was built round this H.", "In each charge the search preferred forms in which the passivant stays as a cap on that atom. One with other bonds can be lower.", "The lone interstitial: In HSE06's charge +1 it brings the new bonds Si110–H281 and C125–H281. In HSE06's charge −1 it brings the new bonds Si79–H281, Si80–H281, Si83–H281 and Si112–H281.", "Bare: At a level outside the gap of 4H-SiC, one of the two charges would in time give its carrier to those bands. It stays at the defect here, since this thin cell's gap is wider or its own atoms hold it.", "With the passivant: Other charges were tried only in r²SCAN, which gave none that HSE06 took up. This cell can't show a shallow level.", "The interstitial H that some binding energies count from isn't at the named place in every charge. In HSE06 its charge −1 lies 7.0 Å into the 4H-SiC."], "conventions": "Edges, levels and orbitals count from each functional's own valence edge of 4H-SiC, where that layer comes nearest to the bare defect, though a lone interstitial inside that layer counts from the edge at its own place. A built-in field makes that edge vary with depth, which moves any energy that changes the charge. A binding energy is what it takes to remove the passivant, and a reaction energy is negative where passivation gives energy off. An energy at an edge or at mid-gap has the Fermi level there in 4H-SiC, and each defect in its lowest held charge. Atoms keep their numbers in the clean stack, added ones follow those, and z runs across the layers. Each near atom is at its periodic image nearest the defect, so a bond may cross the cell's edge. An IAO charge is an atom's charge in our DFT code's intrinsic atomic orbitals.", "band_edges_eV": {"HSE06": {"4H-SiC": {"valence": 0.0, "conduction": 3.13}, "amorphous SiO₂": {"valence": -2.65, "conduction": 4.82}}, "HISS": {"4H-SiC": {"valence": 0.0, "conduction": 3.67}, "amorphous SiO₂": {"valence": -3.01, "conduction": 5.54}}, "TASK": {"4H-SiC": {"valence": 0.0, "conduction": 2.96}, "amorphous SiO₂": {"valence": -2.45, "conduction": 6.05}}, "r²SCAN": {"4H-SiC": {"valence": 0.0, "conduction": 2.6}, "amorphous SiO₂": {"valence": -2.22, "conduction": 4.14}}, "G₀W₀ from HSE06, in the bulk crystal, on HSE06's scale, with no like correction to the defect's levels": {"known_error": "G₀W₀'s edges aren't shown to be better than the hybrids'. It has no vertex terms or vibrations, its gap of Si is 1.41 eV, or 26% over the 1.12 measured at room temperature, and a start from r²SCAN made seven crystals' gaps 6 to 15% narrower.", "4H-SiC": {"valence": -0.68, "conduction": 3.01}}}, "binding_energy_eV": {"against a free H atom": {"with both in charge 0": {"HSE06": 4.49, "HISS": 4.5, "r²SCAN": 4.44}, "at the valence edge": {"HSE06": 4.49, "HISS": 4.5, "r²SCAN": 4.44}, "at mid-gap": {"HSE06": 4.49, "HISS": 4.5, "r²SCAN": 4.44}, "at the conduction edge": {"HSE06": 3.17, "HISS": 3.07, "r²SCAN": 3.26}}, "against interstitial H, as found at one place 5.0 Å into the 4H-SiC": {"at the valence edge, where HSE06 gives that the charge +1": {"HSE06": 2.67, "r²SCAN": 2.99}, "at mid-gap, where HSE06 gives that the charge +1": {"HSE06": 4.24, "r²SCAN": 4.29}, "at the conduction edge, where HSE06 gives that the charge −1": {"HSE06": 1.95, "r²SCAN": 2.1}}}, "reaction_energy_at_mid-gap_eV": {"exchanging atoms with H₂ molecules": {"HSE06": -2.22, "HISS": -2.24, "r²SCAN": -2.11}}, "effect on the gap of 4H-SiC": {"bare, it has a deep level in the gap; with the passivant, it is neutral across the gap": ["HSE06", "HISS", "r²SCAN"]}, "lowest_held_charges_as_the_Fermi_level_rises_through_that_gap": {"bare": {"HSE06": ["0", "−1"], "HISS": ["0", "−1"], "TASK": ["0", "−1"], "r²SCAN": ["0", "−1"]}, "passivated": {"HSE06": ["0"], "HISS": ["0"], "r²SCAN": ["0"]}}, "charge_transition_levels_eV": {"bare": {"+1/0": {"HSE06": -0.16, "HISS": -0.13, "TASK": -0.36}, "0/−1": {"HSE06": 1.82, "HISS": 2.24, "TASK": 1.38, "r²SCAN": 1.42}}, "passivated": "No deep level was found."}, "agreement_of_the_functionals": {"spread_of_the_binding_energy_at_mid-gap": "0.06 eV, or 1% of HSE06's binding energy", "all_give_the_reaction_with_the_elements_one_sign": true, "all_give_one_effect_on_the_gap": true}, "bare_at_mid-gap_in_HSE06": [{"charge": "0", "net_spin_moment_mu_B": 1, "atoms": [{"atom": "C13", "bonds_angstrom": {"Si24": 1.838, "Si17": 1.839, "Si25": 1.843}, "bond_angles_degrees": [112.8, 114.6, 117.8], "iao_charge": -0.82, "iao_charge_in_the_clean_stack": -1.0}], "largest_move_of_a_host_atom_angstrom": {"within 5 Å": 0.16, "beyond": 0.01}, "hirshfeld_spins": {"C13": 0.61}, "hyperfine_couplings_MHz": [{"atom": "C13", "isotope": "C-13", "isotropic": 99.5, "principal_values": [34.8, 34.9, 228.7]}, {"atom": "Si24", "isotope": "Si-29", "isotropic": 32.1, "principal_values": [30.6, 31.3, 34.3]}, {"atom": "Si25", "isotope": "Si-29", "isotropic": 32.0, "principal_values": [30.8, 31.3, 33.9]}, {"atom": "Si17", "isotope": "Si-29", "isotropic": 31.1, "principal_values": [29.7, 30.6, 33.2]}], "localised_orbitals": [{"eV": 2.26, "spin": "down", "filling": 0.0, "share_on_the_near_atoms": 0.87, "largest_shares": {"C13": 0.57}}], "included_correction_for_periodic_images_eV": 0.0}], "passivated_in_HSE06": [{"charge": "0", "net_spin_moment_mu_B": 0, "atoms": [{"atom": "C13", "bonds_angstrom": {"H187": 1.098, "Si17": 1.864, "Si24": 1.866, "Si25": 1.872}, "bond_angles_degrees": [106.9, 108.5, 108.8, 108.9, 110.4, 113.1], "iao_charge": -1.0, "iao_charge_in_the_clean_stack": -1.0}, {"atom": "H187", "bonds_angstrom": {"C13": 1.098}, "iao_charge": 0.21, "iao_charge_in_the_clean_stack": 0.21}], "distances_across_the_defect_angstrom": {"C13–H187": 1.1}, "largest_move_of_a_host_atom_angstrom": {"within 5 Å": 0.02, "beyond": 0.01}, "included_correction_for_periodic_images_eV": 0.0, "near_atoms_angstrom": {"C13": [-0.02, -0.01, 0.55], "H187": [0.02, 0.01, -0.55], "Si17": [1.68, 0.47, 1.16], "Si24": [-0.37, -1.76, 1.09], "Si25": [-1.3, 1.22, 1.14], "O235": [2.59, -1.2, -0.83], "H189": [2.05, 2.19, -0.53], "C2": [2.91, -0.84, 0.57], "C3": [2.1, 2.2, 0.56], "H188": [-0.82, 2.96, -0.48], "C6": [-2.11, -2.24, 0.49], "C14": [-0.85, 2.94, 0.61], "C9": [-3.01, 0.74, 0.49], "C1": [0.99, -2.97, 0.57], "O251": [-0.85, -2.36, -2.09], "O274": [-2.71, -0.74, -1.89], "C40": [-1.29, 1.21, 3.03], "C39": [-0.42, -1.75, 3.02], "C32": [1.7, 0.47, 3.05]}}], "hydrogen's_vibrations_in_r²SCAN": {"charge": "0", "stretches_with_only_that_bond's_atoms_moving_per_cm": [{"bond": "C13–H187", "length_angstrom": 1.099, "with_H": {"harmonic": 3010, "anharmonic_fundamental": 2891}, "with_D": {"harmonic": 2210, "anharmonic_fundamental": 2145}}], "harmonic_modes_of_its_H_with_all_other_atoms_held_per_cm": [904, 915, 2904], "their_zero_point_energy_eV": {"H": 0.293, "D": 0.207}}, "charges_tried_and_not_held_with_the_passivant": {"r²SCAN": {"+2": "a hole lay in the stack's own filled states, wholly or in part"}}, "run_times": ["r²SCAN relaxation in our DFT code, 24 runs (279 to 281 atoms): 40 to 1,062 s each on 16 vCPUs (AMD EPYC, AMD EPYC 9755, Intel Xeon, Intel Xeon 6975P-C).", "search of the defect's forms with the learned potential PET-MAD, 4 runs (279 to 281 atoms): 194 to 467 s each on 16 vCPUs (AMD EPYC, Intel Xeon).", "r²SCAN single point with a search for lower states in our DFT code, 8 runs (279 to 281 atoms): 90 to 425 s each on 16 vCPUs (AMD EPYC, AMD EPYC 9755, Intel Xeon, Intel Xeon 6975P-C).", "r²SCAN rough single points on the proposed forms in our DFT code, 10 runs (279 to 281 atoms): 46 to 150 s each on 16 vCPUs (AMD EPYC, AMD EPYC 9R45, Intel Xeon, Intel Xeon 6975P-C).", "HSE06 relaxation in our DFT code, 10 runs (279 to 281 atoms): 174 to 2,324 s each on 16 vCPUs (AMD EPYC, AMD EPYC 9R45, Intel Xeon, Intel Xeon 6975P-C).", "HSE06 single point with a search for lower states in our DFT code (280 atoms): 31 s on one H200.", "HSE06 single point with a search for lower states in our DFT code, 4 runs (279 to 280 atoms): 698 to 1,733 s each on 32 vCPUs (AMD EPYC 9755, Intel Xeon).", "HISS single point with a search for lower states in our DFT code, 4 runs (279 to 280 atoms): 626 to 1,842 s each on 32 vCPUs (AMD EPYC, AMD EPYC 9755, Intel Xeon).", "HISS single point with a search for lower states in our DFT code (280 atoms): 70 s on one H200.", "TASK single point with a search for lower states in our DFT code, 4 runs (279 to 280 atoms): 89 to 344 s each on 16 vCPUs (AMD EPYC, AMD EPYC 9755, AMD EPYC 9R45).", "relaxations with a learned potential, and not DFT, 7 runs (280 to 281 atoms): 8 to 18 s each on one shared H100.", "r²SCAN displacements of hydrogen in our DFT code (280 atoms): 855 s on 16 vCPUs (Intel Xeon).", "HSE06 relaxation in our DFT code (281 atoms): 22 s on one H100.", "HSE06 single point with a search for lower states in our DFT code, 3 runs (281 atoms): 33 to 51 s each on one H100."]}